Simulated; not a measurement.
{"formula": "Na3USe4", "space_group": "Cmmm", "property": "effective masses", "method": {"name": "r²SCAN+rVV10 without spin–orbit coupling or phonons, as the bare bands' conductivity masses, averaged over each edge's carriers at 300 K", "program": "The DFT code and BoltzTraP2 26.3.1"}, "notes": ["A carrier's mass is the harmonic mean over directions.", "The distance to the next band is the least at one k-point, among the states within 0.1 eV of the edge.", "The moments are held in their order, which a real crystal may have lost at 300 K. Another order, even of nearly the same energy, can halve or double a heavy mass.", "In reality an actinide's 5f bands are much changed by spin–orbit coupling and by correlation, which are left out, so the figures for any edge that is made of them are only a rough guide.", "The remaining notes are on the crystal's structure and ground state.", "A partly filled 5f shell has several states in r²SCAN, and a calculation can end in one that is up to 0.1 eV per atom above the lowest, with another gap and another ranking of the magnetic orders.", "The ground state's moments on uranium are the spins alone, without the orbital moments that spin–orbit coupling brings. The real moments on uranium, and their order, may be quite different, or they may vanish.", "r²SCAN puts the filled 5f levels of uranium too high and the empty ones too low, so the real gap may be much wider than r²SCAN's.", "With spin–orbit coupling a gap in r²SCAN+rVV10 is usually too narrow, so it needn't be nearer the real one than the gap without.", "r²SCAN+rVV10 can choose the wrong magnetic order, or give one to a crystal that really has none."], "caution": "Some of these results are doubtful; see the notes after them.", "structure": {"cell": {"a": 8.314, "b": 11.568, "c": 4.19}, "sites": [["Na", "2a", 0, 0, 0], ["Na", "4f", 0.25, 0.25, 0.5], ["U", "2b", 0.5, 0, 0], ["Se", "4h", 0.2711, 0, 0.5], ["Se", "4i", 0, 0.2695, 0]], "relaxed_in": "r²SCAN+rVV10", "starting_structure": "a calculated one, made by putting other elements into a structure from the Materials Project or the Crystallography Open Database and relaxing it with the learned potential PET-OMat"}, "values": {"electron_mass_mₑ": 7.2, "electron_masses_by_direction_mₑ": {"along c": 3.2, "along a": 18, "along b": 21}, "electron_density_of_states_mass_mₑ": 6.0, "effective_density_of_conduction_states_at_300_K_per_cm3": 3.7e+20, "distance_to_the_next_conduction_band_of_its_spin_eV": 0.03, "hole_mass_mₑ": 3.4, "hole_masses_by_direction_mₑ": {"along b": 2.4, "along c": 4.3, "along a": 4.6}, "hole_density_of_states_mass_mₑ": 8.3, "effective_density_of_valence_states_at_300_K_per_cm3": 6e+20, "distance_to_the_next_valence_band_of_its_spin_eV": 0.0}, "ground_state": {"method": "r²SCAN+rVV10", "program": "dft", "energy_above_hull_meV_per_atom": 27, "magnetic_order": "antiferromagnetic"}, "notes_on_the_results": {"notes": ["The gap of these bands, 0.93 eV, is well under HSE06's, 1.77, so their edges may be other states than the real ones, or have other shapes.", "The magnetic cell is twice as large as the crystal's primitive cell. That folds the bands, so the next band can be the same one, brought from another wavevector.", "The remaining notes are on the crystal's structure and ground state.", "The crystal lies 27 meV per atom above another structure of this formula, one from Alexandria in space group P2/c."], "on_the_method": {"known_error": "We have no test on magnets or on bands as narrow as its electrons' and holes', whose masses depend strongly on the functional, and whose real carriers often hop as small polarons."}}, "run_times": {"this_property": ["r²SCAN+rVV10 single point with band energies, 7 runs (16 atoms, 128 k-points, spin-polarised): from 14 s (bands at 1 k-point) to 2.1 min (bands at 320 k-points) on 16 vCPUs, summing to 6.6 min.", "BoltzTraP2, band interpolation and Boltzmann transport (16 atoms, 16 bands, 460 irreducible k-points): 13 s on 4 vCPUs (AMD EPYC).", "Together these used 1.8 vCPU-hours."]}}